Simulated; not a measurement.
{"series": "Ions by the loss of CO from RuCl(CO)ₙ, in the gas", "what_changes": "the number of CO ligands, n", "about": "These values are gathered from the members' own records, and the series may have further members that aren't given here. A pair of members is compared in the methods that have both. The methods disagree on it if two put it in opposite orders, each by more than any stated margin, and it's otherwise too close to tell if one is within that margin. Signs are counted likewise. A percentage is null where the mean size is within the margin. Agreement between methods doesn't show that they're right.", "quantities": [{"quantity": "the threshold at 0 K of dissociative ionisation, in eV", "methods_and_checks": ["A threshold is the least energy that an electron has to bring for the parts at rest, with no barrier or resonance calculated, and a negative one means that the step gives out energy. Single points in PySCF, in a triple-zeta basis with diffuse functions (quadruple zeta for CCSD(T)), on ωB97X-D3(BJ) structures, with a shared spin–orbit shift and, unless the value is vertical, zero-point energy. A member may never have been made. Each ion has the lowest form that any start reached. Other isomers weren't searched for, and may lie lower. The check that follows covers only the members that are marked as within it. On 16 measured thresholds of dissociative ionisation (of halomethanes, three hydrides and three carbonyls), ωB97M-V is off by a mean of 0.25 eV (2.1%), which passes the limit of 3% that was set beforehand, as do its trends."], "members": [{"member": "e⁻ + RuCl(CO) → RuCl⁺ + CO + 2 e⁻", "note": "The doublet of RuCl(CO) lies too close to its quartet to be sure of its spin.", "ωB97M-V": 9.84, "PBE0-D3(BJ)": 10.17, "r²SCAN-D4": 10.33, "B2GP-PLYP-D3(BJ)": 10.13, "CCSD(T)": 10.04}, {"member": "e⁻ + RuCl(CO)4 → RuCl(CO)3⁺ + CO + 2 e⁻", "ωB97M-V": 8.95, "PBE0-D3(BJ)": 9.17, "r²SCAN-D4": 9.24, "B2GP-PLYP-D3(BJ)": 9.22}], "agreement": {"margin": 0.05, "all methods": {"on_each_member's_sign": {"agree": 2, "disagree": 0}, "on_each_pair's_order": {"agree": 1, "disagree": 0}}, "PBE0-D3(BJ) against ωB97M-V": {"on_each_member's_sign": {"agree": 2, "disagree": 0}, "on_each_pair's_order": {"agree": 1, "disagree": 0}, "mean_difference": 0.275, "mean_absolute_difference_as_percent_of_the_mean_size": 2.9, "mean_absolute_difference_in_changes_between_members_as_percent_of_their_mean_size": 12.4}, "r²SCAN-D4 against ωB97M-V": {"on_each_member's_sign": {"agree": 2, "disagree": 0}, "on_each_pair's_order": {"agree": 1, "disagree": 0}, "mean_difference": 0.39, "mean_absolute_difference_as_percent_of_the_mean_size": 4.2, "mean_absolute_difference_in_changes_between_members_as_percent_of_their_mean_size": 22.5}, "B2GP-PLYP-D3(BJ) against ωB97M-V": {"on_each_member's_sign": {"agree": 2, "disagree": 0}, "on_each_pair's_order": {"agree": 1, "disagree": 0}, "mean_difference": 0.28, "mean_absolute_difference_as_percent_of_the_mean_size": 3.0, "mean_absolute_difference_in_changes_between_members_as_percent_of_their_mean_size": 2.2}}}, {"quantity": "the threshold at 0 K of dissociative attachment, with the electron on what remains, in eV", "methods_and_checks": ["A threshold is the least energy that an electron has to bring for the parts at rest, with no barrier or resonance calculated, and a negative one means that the step gives out energy. Single points in PySCF, in a triple-zeta basis with diffuse functions (quadruple zeta for CCSD(T)), on ωB97X-D3(BJ) structures, with a shared spin–orbit shift and, unless the value is vertical, zero-point energy. A member may never have been made. Each ion has the lowest form that any start reached. Other isomers weren't searched for, and may lie lower. Thresholds of attachment aren't checked against measurements."], "members": [{"member": "e⁻ + RuCl(CO) → RuCl⁻ + CO", "note": "The doublet of RuCl(CO) lies too close to its quartet to be sure of its spin.", "ωB97M-V": 0.3, "PBE0-D3(BJ)": 0.69, "r²SCAN-D4": 0.76, "B2GP-PLYP-D3(BJ)": 0.56, "CCSD(T)": 0.35}, {"member": "e⁻ + RuCl(CO)4 → RuCl(CO)3⁻ + CO", "ωB97M-V": -1.67, "PBE0-D3(BJ)": -1.64, "r²SCAN-D4": -1.7, "B2GP-PLYP-D3(BJ)": -2.06}], "agreement": {"margin": 0.05, "all methods": {"on_each_member's_sign": {"agree": 2, "disagree": 0}, "on_each_pair's_order": {"agree": 1, "disagree": 0}}, "PBE0-D3(BJ) against ωB97M-V": {"on_each_member's_sign": {"agree": 2, "disagree": 0}, "on_each_pair's_order": {"agree": 1, "disagree": 0}, "mean_difference": 0.21, "mean_absolute_difference_as_percent_of_the_mean_size": 21.3, "mean_absolute_difference_in_changes_between_members_as_percent_of_their_mean_size": 18.3}, "r²SCAN-D4 against ωB97M-V": {"on_each_member's_sign": {"agree": 2, "disagree": 0}, "on_each_pair's_order": {"agree": 1, "disagree": 0}, "mean_difference": 0.215, "mean_absolute_difference_as_percent_of_the_mean_size": 24.9, "mean_absolute_difference_in_changes_between_members_as_percent_of_their_mean_size": 24.9}, "B2GP-PLYP-D3(BJ) against ωB97M-V": {"on_each_member's_sign": {"agree": 2, "disagree": 0}, "on_each_pair's_order": {"agree": 1, "disagree": 0}, "mean_difference": -0.065, "mean_absolute_difference_as_percent_of_the_mean_size": 33.0, "mean_absolute_difference_in_changes_between_members_as_percent_of_their_mean_size": 33.0}}}]}